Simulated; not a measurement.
{"formula": "AgZnSb", "space_group": "C2/m", "property": "band gap", "method": {"name": "HSE06, without phonons or spin–orbit coupling, but for the values that name the coupling", "program": "dft", "known_error": "In our tests HSE06 closed several narrow gaps, of up to 0.3 eV, and an optical one of 0.75 eV. A zero can also be false where the real crystal has a lower symmetry."}, "structure": {"cell": {"a": 7.904, "b": 4.801, "c": 7.437, "beta": 105.93}, "sites": [["Ag", "4i", 0.1963, 0, 0.062], ["Zn", "4i", 0.0626, 0, 0.3561], ["Sb", "4i", 0.2948, 0, 0.7188]], "relaxed_in": "r²SCAN", "starting_structure": "a calculated one from the Alexandria database"}, "values": {"band_gap_eV": 0.0, "band_gap_with_spin_orbit_eV": 0.0}, "ground_state": {"method": "r²SCAN", "program": "dft", "energy_above_hull_meV_per_atom": 78, "band_gap_eV": 0.0, "band_gap_with_spin_orbit_eV": 0.0, "magnetic_order": "none"}, "notes_on_the_results": {"notes": ["When HSE06 is made self-consistent with spin–orbit coupling, there is still no gap."]}, "run_times": {"this_property": ["HSE06 single point with band energies (6 atoms, 108 k-points, bands at 6 k-points): 14 s on 16 vCPUs (Intel Xeon).", "r²SCAN+SOC single point with band energies (6 atoms, 196 k-points, with a search for the band edges over many further k-points): 10 s on 16 vCPUs (AMD EPYC).", "HSE06+SOC single point with band energies (6 atoms, 108 k-points, bands at 3 k-points): 2.1 min on 16 vCPUs (Intel Xeon).", "Together these used 39 vCPU-minutes."]}}